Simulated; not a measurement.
{"formula": "MgSc2S3", "space_group": "Pnma", "property": "Bader charges", "method": {"name": "r²SCAN, with Bader's analysis of the density", "program": "our DFT code", "known_error": "In our tests on over 100 crystals, our DFT code's and VASP's mean charges of an element differed by 0.01 e in the median, and by about 0.3 e at most, in perchlorates, where our DFT code's match a calculation with all the electrons."}, "notes": ["A Bader charge is not an oxidation state: in a salt it's usually smaller, and in an alloy it also counts how the atoms share the space.", "Our own script averages the atoms' charges, and gives any maximum of the density on a bond between two like atoms of a non-metal or metalloid to those atoms.", "Electrons between the atoms, as in an electride, count as an atom's unless the density has a maximum there."], "caution": "The crystal's structure or ground state is in some doubt; see the notes after the results.", "values": {"mean_charges_e": {"Mg": 1.71, "Sc": 1.63, "S": -1.66}, "mean_basin_volumes_Å3": {"Mg": 5.5, "Sc": 10.9, "S": 26.3}}, "structure": {"cell": {"a": 7.365, "b": 5.198, "c": 11.09}, "sites": [["Mg", "4c", 0.1218, 0.25, 0.0833], ["Sc", "4c", 0.1174, 0.25, 0.419], ["Sc", "4c", 0.1223, 0.25, 0.7458], ["S", "4c", 0.3655, 0.25, 0.9197], ["S", "4c", 0.3714, 0.25, 0.2498], ["S", "4c", 0.3789, 0.25, 0.5813]], "relaxed_in": "r²SCAN", "starting_structure": "a calculated one from the Alexandria database"}, "ground_state": {"method": "r²SCAN", "program": "our DFT code", "energy_above_hull_meV_per_atom": 67, "magnetic_order": "none"}, "notes_on_the_results": {"notes": ["The remaining notes are on the crystal's structure and ground state.", "Another structure of this formula, one from OQMD in space group P-3m1, lies 44 meV per atom below the crystal."]}, "run_times": {"this_property": ["Our DFT code, r²SCAN single point with Bader charges (24 atoms, 210 k-points): 22 s on 16 vCPUs (Intel Xeon)."]}}